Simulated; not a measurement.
{"title": "Later ligand exchange, on hydroxylated monoclinic HfO₂(001), with 7.6 bridging OH per nm²: first Hf(NMe₂)₄ binds at O–H and loses NMe₂ as HNMe₂; and in this step the grafted group loses NMe₂ as HNMe₂ to another O–H", "sort": "later ligand exchange", "process": "Steps of this sort occur in a precursor's half-cycle of atomic layer deposition. These molecules and this surface are one of many combinations that were calculated for comparison, and need not be a working process.", "equation": "O–H* + O–Hf(NMe₂)₃* → (O)₂Hf(NMe₂)₂* + HNMe₂", "notation": "A star marks what is bound to the surface. The atoms before a grafted atom count the surface's hydrogens that its ligands have taken, and it may be bonded to more. NMe₂ is dimethylamido.", "surface": "hydroxylated monoclinic HfO₂(001), with 7.6 bridging OH per nm², carrying the product of O–H* + Hf(NMe₂)₄ → O–Hf(NMe₂)₃* + HNMe₂. Its Hf atom is bonded to two O and one OH of the face's own", "molecules": ["Hf(NMe₂)₄, tetrakis(dimethylamido)hafnium (TDMAH)", "HNMe₂, dimethylamine"], "series": [{"series": "on several surfaces: first Hf(NMe₂)₄ binds at X–H and loses NMe₂ as HNMe₂; and in this step the grafted group loses NMe₂ as HNMe₂ to another X–H", "what_changes": "the surface", "here": "hydroxylated monoclinic HfO₂(001), with 7.6 bridging OH per nm²"}, {"series": "on hydroxylated monoclinic HfO₂(001), with 7.6 bridging OH per nm²: first M(NMe₂)₄ binds at O–H and loses NMe₂ as HNMe₂; and in this step the grafted group loses NMe₂ as HNMe₂ to another O–H", "what_changes": "the central atom M", "here": "Hf"}, {"series": "on hydroxylated monoclinic HfO₂(001), with 7.6 bridging OH per nm²: first HfL₄ binds at O–H and loses L as HL; and in this step the grafted group loses L as HL to another O–H", "what_changes": "the ligand L", "here": "NMe₂"}, {"series": "on hydroxylated monoclinic HfO₂(001), with 7.6 bridging OH per nm²: Hf(NMe₂)₄ loses one NMe₂ after another, the first as it arrives from the gas", "what_changes": "the number of ligands already lost", "here": 1}], "method": {"slab": "The slab was cut from the bulk crystal, with 4 trilayers, of which the lowest is held. Water was split on it, at places that were sought with the learned potential PET-MAD and ranked in r²SCAN+rVV10. Its back has the same ending, which is held too. The cell has r²SCAN+rVV10's own lattice constants. For this record DFT relaxed all but the 36 held atoms of the slab's 147 (Hf₃₃C₆H₃₃N₃O₇₂), in a periodic cell of 10.18 by 10.37 Å at 90° (1.06 nm²) that is 27.5 Å high.", "dft": "Plane-wave PAW DFT in our DFT code, with a cutoff of 540 eV (around which the plane waves fade out), the Γ point alone, Gaussian smearing of 0.01 eV and a dipole correction. Each gas is one molecule in a box, at the same cutoff. Structures were converged on r²SCAN+rVV10's own forces, to 0.03 eV/Å unless a doubt says otherwise, by our optimiser, in which a learned potential only chooses the next point. Each energy is then a single point with a search for lower electronic states, magnetic ones included. The values in HSE06-D3(BJ), rev-vdW-DF2, RPBE and ωB97M-V are such single points on r²SCAN+rVV10's structures, and not those methods' own minima or saddles. RPBE has no dispersion term, so can put a state that dispersion binds, as it does a large adsorbed molecule, far too high.", "search": "Paths were searched with the potential PET-MAD (PET-MAD-S 1.6, learned from r²SCAN without spin), with D3(BJ) added. From 36 choices of reacting atoms it relaxed 205 poses with the bonds half made, tried to climb from 32 of them to saddles, and drove the bonds from 20 other starts, and found 36 paths, repeats included. The choices were of these sorts: at an OH bonded to three Hf, with that group's own hydrogen; at an OH bonded to two Hf, with that group's own hydrogen; at an OH bonded to two Hf, with the proton of a neighbour, an OH bonded to two Hf; at an OH bonded to three Hf, with the proton of a neighbour, an OH bonded to two Hf; at an O atom bonded to three Hf, with the proton of a neighbour, an OH bonded to two Hf; at an O atom bonded to two Hf, with the proton of a neighbour, an OH bonded to two Hf; with the proton of an OH bonded to two Hf, the Hf keeping the bonds that it has. A second learned potential made 191 further searches for saddles. 6 of the lowest paths were then tried in DFT. The record gives one that runs downhill from the gas if there is one, and otherwise the lowest, preferring those without side reactions. Each saddle has a negative curvature in DFT, and was followed down on both sides. A lower path, or another reaction altogether, may exist.", "zero_point_terms": "They are harmonic, from the vibrations of 19 atoms at and around the reacting bonds, with all the others held. Each is for r²SCAN+rVV10's own states, and needn't suit a method whose value is between others.", "warnings": "The optimiser's points go through the program's interface for dynamics, which can warn of a trajectory's energy whenever the search jumps to an unrelated structure. A real change of electronic state at a given structure shows against its single point, and is then listed as a doubt."}, "known_errors": ["This sort of step missed our check against measurements. Against 4 measured apparent activation energies, of silanes with silica's OH and of water with Al–CH₃, with zero-point terms added, r²SCAN+rVV10 was off by 0.27 eV on average (31% of their mean size), and too low in 2. On the same structures the error was 0.26 eV (30%) in HSE06-D3(BJ), 0.28 eV (33%) in rev-vdW-DF2, 0.48 eV (56%) in RPBE. Of 5 differences over 0.3 eV between those cases, r²SCAN+rVV10 had the right sign in 3, and was off by 0.45 eV (55%) on average. One reference was measured in supercritical CO₂, and one is our slope through two measured rates. No barrier of a metal precursor, or on a nitride, was checked. As a rough test of energies, one molecule's ligand exchanges in r²SCAN+rVV10 released this share of a whole cycle's measured heat, which includes the film's condensation: 72% for Al₂O₃.", "In 97 random steps of this kind, searched with one potential, a second search with twice the tries found a path more than 0.1 eV lower, or one with no barrier, in 16, where barriers averaged 0.9 eV. Three slower ones hadn't ended, and neither search can find a mechanism that wasn't among its routes.", "On our structures, mostly of non-metals, VASP's single points repeated 133 of r²SCAN+rVV10's barriers to 0.008 eV on average (1% of their mean size), and 159 reaction energies to 0.012 eV (1%). A finer k-mesh moved such values by under 0.01 eV on average (under 1%), and by 0.17 eV at most.", "Energies are electronic ones, extrapolated to no smearing, with no zero-point, thermal or entropy terms and no spin–orbit coupling. They hold for this slab and coverage, and the slab's size wasn't varied for this case."], "reacting_bonds": {"site_and_mechanism": "at an OH bonded to three Hf, with that group's own hydrogen", "bonds_to_form": ["H117–N122"], "bonds_to_break": ["O112–H117"], "bonds_free_to_break_or_stay": ["Hf98–N122", "Hf120–N122"]}, "outcome": "One saddle was found on the path. The path's largest rise is from the path's end to the products apart.", "values": [{"quantity": "barrier", "definition": "The energy of the saddle less that of the surface before the step.", "eV": {"r²SCAN+rVV10": 0.48, "HSE06-D3(BJ)": 0.48, "rev-vdW-DF2": 0.44, "RPBE": 0.44, "ωB97M-V": 0.59}, "agreement": "The slab's 4 methods with dispersion span 0.15 eV, or 31% of r²SCAN+rVV10's value.", "zero_point_term_to_add_eV": {"r²SCAN+rVV10": -0.13}}, {"quantity": "reverse barrier", "definition": "The energy of the saddle less that of the path's end.", "eV": {"r²SCAN+rVV10": 1.18, "HSE06-D3(BJ)": 1.22, "rev-vdW-DF2": 1.15, "RPBE": 1.18, "ωB97M-V": 1.29}, "agreement": "The slab's 4 methods with dispersion span 0.14 eV, or 12% of r²SCAN+rVV10's value.", "zero_point_term_to_add_eV": {"r²SCAN+rVV10": -0.17}}, {"quantity": "largest rise", "definition": "Each method's own largest rise from one state to a later one, between the reactants and the products, among the states that it calculated. In r²SCAN+rVV10 it's from the path's end to the products apart.", "eV": {"r²SCAN+rVV10": 1.27, "HSE06-D3(BJ)": 1.25, "rev-vdW-DF2": 1.13, "RPBE": 0.44, "ωB97M-V": 1.41}, "agreement": "The slab's 4 methods with dispersion span 0.28 eV, or 22% of r²SCAN+rVV10's value.", "zero_point_term_to_add_eV": {"r²SCAN+rVV10": -0.08}}, {"quantity": "reaction energy", "definition": "The energy of the products apart less that of the surface before the step. It's negative where the step releases energy. The surface after was relaxed from this path's end, and may not be in its lowest form.", "eV": {"r²SCAN+rVV10": 0.56, "HSE06-D3(BJ)": 0.52, "rev-vdW-DF2": 0.43, "RPBE": -0.58, "ωB97M-V": 0.71}, "agreement": "The slab's 4 methods with dispersion agree on the sign, and span 0.28 eV, or 50% of r²SCAN+rVV10's value. RPBE, without dispersion, has the opposite sign to r²SCAN+rVV10.", "zero_point_term_to_add_eV": {"r²SCAN+rVV10": -0.04}}, {"quantity": "reaction energy before anything leaves", "definition": "The energy of the path's end less that of the surface before the step.", "eV": {"r²SCAN+rVV10": -0.7, "HSE06-D3(BJ)": -0.74, "rev-vdW-DF2": -0.7, "RPBE": -0.73, "ωB97M-V": -0.7}, "agreement": "The slab's 4 methods with dispersion agree on the sign, and span 0.04 eV, or 6% of r²SCAN+rVV10's value. RPBE, without dispersion, has the same sign as r²SCAN+rVV10.", "zero_point_term_to_add_eV": {"r²SCAN+rVV10": 0.04}}, {"quantity": "desorption energy of what leaves", "definition": "The energy of the products apart less that of the path's end. It includes the surface's relaxation afterwards, and no barrier to it was searched for.", "eV": {"r²SCAN+rVV10": 1.27, "HSE06-D3(BJ)": 1.25, "rev-vdW-DF2": 1.13, "RPBE": 0.15, "ωB97M-V": 1.41}, "agreement": "The slab's 4 methods with dispersion agree on the sign, and span 0.28 eV, or 22% of r²SCAN+rVV10's value. RPBE, without dispersion, has the same sign as r²SCAN+rVV10.", "zero_point_term_to_add_eV": {"r²SCAN+rVV10": -0.08}}], "rate_constants": {"about": "log₁₀ of rates in s⁻¹ over one saddle at one site, by harmonic transition-state theory. Each takes its method's energies, and r²SCAN+rVV10's quantum vibrations of the atoms that the zero-point terms cover, with those under 50 cm⁻¹ raised to that. The spread is that of the methods with dispersion. It isn't the whole error, since tunnelling, other paths, anharmonic motion and the other atoms' entropy are left out. None is given where a barrier is too low for the theory, or from a molecule that the method binds by under 3kT. They haven't been checked against measurements, and aren't rates of growth or etching.", "tables": [{"of": "From the surface before the step over the saddle. Another stretch of the step rises by more than this barrier, so the whole step can be slower.", "rates": [{"celsius": 100, "log10_per_second": {"r²SCAN+rVV10": 8.3, "HSE06-D3(BJ)": 8.3, "rev-vdW-DF2": 8.8, "RPBE": 8.8, "ωB97M-V": 6.8}, "spread_in_decades": 2.0}, {"celsius": 200, "log10_per_second": {"r²SCAN+rVV10": 9.3, "HSE06-D3(BJ)": 9.4, "rev-vdW-DF2": 9.7, "RPBE": 9.7, "ωB97M-V": 8.2}, "spread_in_decades": 1.5}, {"celsius": 300, "log10_per_second": {"r²SCAN+rVV10": 10.0, "HSE06-D3(BJ)": 10.0, "rev-vdW-DF2": 10.3, "RPBE": 10.3, "ωB97M-V": 9.1}, "spread_in_decades": 1.2}, {"celsius": 400, "log10_per_second": {"r²SCAN+rVV10": 10.5, "HSE06-D3(BJ)": 10.5, "rev-vdW-DF2": 10.8, "RPBE": 10.8, "ωB97M-V": 9.7}, "spread_in_decades": 1.1}]}, {"of": "Backwards from the path's end over the saddle. The molecule can desorb instead, so this doesn't rank gases by how readily they react.", "rates": [{"celsius": 100, "log10_per_second": {"r²SCAN+rVV10": -1.1, "HSE06-D3(BJ)": -1.6, "rev-vdW-DF2": -0.6, "RPBE": null, "ωB97M-V": -2.6}, "spread_in_decades": 2.0}, {"celsius": 200, "log10_per_second": {"r²SCAN+rVV10": 1.8, "HSE06-D3(BJ)": 1.5, "rev-vdW-DF2": 2.2, "RPBE": null, "ωB97M-V": 0.7}, "spread_in_decades": 1.5}, {"celsius": 300, "log10_per_second": {"r²SCAN+rVV10": 3.7, "HSE06-D3(BJ)": 3.5, "rev-vdW-DF2": 4.1, "RPBE": null, "ωB97M-V": 2.8}, "spread_in_decades": 1.3}, {"celsius": 400, "log10_per_second": {"r²SCAN+rVV10": 5.1, "HSE06-D3(BJ)": 4.9, "rev-vdW-DF2": 5.4, "RPBE": null, "ωB97M-V": 4.3}, "spread_in_decades": 1.1}]}]}, "notes": ["A separate search over sites and conformers found no product of this equation alone that lies more than 0.05 eV below this path's."], "states": {"about": "All of these are r²SCAN+rVV10's, unless a key names another method. An atom's number is its place in the cell, and a bonded neighbour is any atom within about 1.3 times the sum of the covalent radii, which at a saddle can be a mere contact. Energies count from the surface before the step, with any arriving gas far away. An imaginary wavenumber is from DFT's curvature along a direction that the optimiser's model gave, so its size is a lower limit. A slab's gap and edges are those of the whole thin slab at its k-points, surface states and underside included, so they aren't the material's own. Where a molecule has no bound empty level, its LUMO is a state of its box. The dipole is the whole cell's, and is positive where its positive end is on top.", "in_order": [{"state": "the surface before the step", "is": "a minimum", "energy_eV": 0.0, "lengths_Å": {"H117–N122": 4.94, "O112–H117": 0.96, "Hf98–N122": 2.44, "Hf120–N122": 2.18}, "bonded_neighbours_Å": {"Hf98": "O107 2.01, O92 2.07, O113 2.14, O103 2.15, O86 2.18, O83 2.44, N122 2.44", "O112": "H117 0.96, Hf97 2.15, Hf120 2.20, Hf93 2.39", "H117": "O112 0.96", "Hf120": "N140 2.06, N131 2.07, N122 2.18, O103 2.16, O112 2.20, O108 2.22", "N122": "C121 1.47, C123 1.48, Hf120 2.18, Hf98 2.44"}, "bader_charges_e": {"Hf98": 2.71, "O112": -1.33, "H117": 0.62, "Hf120": 2.58, "N122": -1.27}, "gap_eV": {"r²SCAN+rVV10": 2.98, "HSE06-D3(BJ)": 3.96}, "band_edges_from_the_vacuum_eV": {"r²SCAN+rVV10": {"highest_filled": -4.85, "lowest_empty": -1.86}, "HSE06-D3(BJ)": {"highest_filled": -5.45, "lowest_empty": -1.49}}, "dipole_e_Å": 0.24}, {"state": "the path's start", "is": "a minimum", "energy_eV": 0.0, "lengths_Å": {"H117–N122": 2.93, "O112–H117": 0.96, "Hf98–N122": 4.61, "Hf120–N122": 2.06}, "other_bonds_since_the_reactants": "Hf98–N131 formed"}, {"state": "the saddle", "is": "a saddle", "energy_eV": 0.48, "lengths_Å": {"H117–N122": 1.51, "O112–H117": 1.1, "Hf98–N122": 4.87, "Hf120–N122": 2.18}, "angles_deg": {"O112–H117–N122": 146, "Hf98–N122–H117": 81, "Hf120–N122–H117": 71}, "imaginary_wavenumber_per_cm": 576, "bonded_neighbours_Å": {"Hf98": "O107 2.01, O92 2.08, O103 2.13, O113 2.14, O86 2.16, O83 2.40, N131 2.50", "O112": "H117 1.10, Hf97 2.11, Hf120 2.24, Hf93 2.29", "H117": "O112 1.10, Hf120 2.21", "Hf120": "O108 2.06, O103 2.17, O112 2.24, N140 2.07, N131 2.15, N122 2.18, H117 2.21", "N122": "C123 1.46, C121 1.46, Hf120 2.18"}, "bader_charges_e": {"Hf98": 2.71, "O112": -1.35, "H117": 0.59, "Hf120": 2.59, "N122": -1.25}, "gap_eV": {"r²SCAN+rVV10": 3.16, "HSE06-D3(BJ)": 4.15}, "dipole_e_Å": 0.34, "other_bonds_since_the_reactants": "Hf98–N131 formed"}, {"state": "the path's end", "is": "a minimum", "energy_eV": -0.7, "lengths_Å": {"H117–N122": 1.03, "O112–H117": 2.3, "Hf98–N122": 4.84, "Hf120–N122": 2.46}, "bonded_neighbours_Å": {"Hf98": "O107 2.01, O92 2.08, O103 2.14, O113 2.16, O86 2.18, O83 2.41, N131 2.42", "O112": "Hf120 2.02, Hf97 2.05, Hf93 2.21", "H117": "N122 1.03", "Hf120": "O112 2.02, O108 2.05, O103 2.14, N140 2.08, N131 2.22, N122 2.46", "N122": "H117 1.03, C121 1.47, C123 1.47, Hf120 2.46"}, "bader_charges_e": {"Hf98": 2.71, "O112": -1.32, "H117": 0.45, "Hf120": 2.61, "N122": -1.14}, "gap_eV": {"r²SCAN+rVV10": 3.33, "HSE06-D3(BJ)": 4.35}, "dipole_e_Å": 0.53, "other_bonds_since_the_reactants": "Hf98–N131 formed"}, {"state": "the surface after the step", "is": "a minimum", "bonded_neighbours_Å": {"Hf98": "O107 2.00, O92 2.09, O113 2.16, O86 2.19, O103 2.20, O83 2.36, N131 2.35", "O112": "Hf120 2.03, Hf97 2.05, Hf93 2.15", "Hf120": "O108 2.00, O103 2.03, O112 2.03, N140 2.04, N131 2.20"}, "bader_charges_e": {"Hf98": 2.7, "O112": -1.32, "Hf120": 2.56}, "gap_eV": {"r²SCAN+rVV10": 3.44, "HSE06-D3(BJ)": 4.48}, "band_edges_from_the_vacuum_eV": {"r²SCAN+rVV10": {"highest_filled": -5.08, "lowest_empty": -1.64}, "HSE06-D3(BJ)": {"highest_filled": -5.7, "lowest_empty": -1.23}}, "dipole_e_Å": 0.37, "other_bonds_since_the_reactants": "Hf98–N131 formed"}, {"state": "the leaving gas", "is": "a molecule of C₂H₇N", "lengths_Å": {"H117–N122": 1.01}, "bonded_neighbours_Å": {"H117": "N122 1.01", "N122": "H117 1.01, C121 1.45, C123 1.45"}, "bader_charges_e": {"H117": 0.34, "N122": -1.03}, "homo_lumo_gap_eV": {"r²SCAN+rVV10": 5.15, "HSE06-D3(BJ)": 5.61}}]}, "structures": {"about": "Positions in Å of the reacting groups and the atoms that hold them, with the vacuum along +z. The slab is periodic in its plane, so two bonded atoms may be printed a cell apart. The minima and saddles are r²SCAN+rVV10's.", "the path's start": "O83 2.71 1.31 14.19; O86 3.21 -1.21 14.51; O92 5.01 1.73 15.31; Hf93 6.72 -2.43 15.51; Hf97 8.88 0.22 15.72; Hf98 3.83 0.20 16.06; O103 5.61 -0.97 16.38; O107 2.24 1.24 16.71; O108 7.45 1.19 16.75; O112 8.13 -1.29 17.07; O113 2.82 -1.40 17.04; H117 8.61 -2.03 17.45; Hf120 6.55 -0.25 18.19; C121 5.36 -3.05 18.98; N122 6.31 -1.99 19.27; C123 7.28 -2.47 20.23; H124 5.88 -4.00 18.78; H125 4.66 -3.22 19.81; H126 4.78 -2.82 18.08; H127 6.80 -2.75 21.19; H128 8.03 -1.71 20.44; H129 7.80 -3.37 19.86; N131 4.57 0.68 18.33; N140 7.70 0.75 19.59", "the saddle": "O83 2.72 1.30 14.20; O86 3.21 -1.21 14.51; O92 5.02 1.73 15.32; Hf93 6.72 -2.40 15.52; Hf97 8.89 0.16 15.73; Hf98 3.81 0.20 16.04; O103 5.56 -0.96 16.43; O107 2.23 1.24 16.72; O108 7.48 1.23 16.77; O112 8.08 -1.31 17.01; O113 2.82 -1.40 17.05; H117 7.79 -1.88 17.91; Hf120 6.58 -0.05 18.11; C121 5.91 -3.01 19.11; N122 6.91 -1.95 19.12; C123 7.85 -2.17 20.22; H124 6.38 -4.00 19.03; H125 5.30 -3.00 20.03; H126 5.23 -2.91 18.26; H127 7.35 -2.14 21.20; H128 8.63 -1.42 20.20; H129 8.32 -3.16 20.12; N131 4.58 0.70 18.36; N140 7.62 0.98 19.58", "the path's end": "O83 2.71 1.30 14.21; O86 3.20 -1.22 14.52; O92 5.02 1.72 15.31; Hf93 6.75 -2.39 15.51; Hf97 8.86 0.16 15.71; Hf98 3.81 0.20 16.05; O103 5.48 -1.07 16.45; O107 2.23 1.24 16.72; O108 7.44 1.25 16.80; O112 8.01 -1.26 16.92; O113 2.76 -1.38 17.07; H117 7.12 -2.88 18.29; Hf120 6.67 -0.21 18.01; C121 5.33 -3.27 19.06; N122 6.55 -2.45 19.02; C123 7.31 -2.62 20.27; H124 5.58 -4.33 19.20; H125 4.68 -2.96 19.87; H126 4.79 -3.17 18.11; H127 6.74 -2.21 21.11; H128 8.25 -2.09 20.20; H129 7.50 -3.68 20.47; N131 4.66 0.71 18.26; N140 7.59 0.47 19.74"}, "run_times": ["search for the lowest product with the learned potential PET-MAD and D3(BJ), 2 runs (147 to 157 atoms): 1,002 to 1,006 s each on 16 vCPUs (AMD EPYC, Intel Xeon).", "first guesses at the step's saddles with the learned potential PET-MAD and D3(BJ), 2 runs (147 to 157 atoms): 524 to 699 s each on 16 vCPUs (Intel Xeon).", "relaxations with a learned potential, and not DFT, 2 runs (137 to 147 atoms): 23 to 73 s each on one shared H100.", "checks of the proposed structures with the learned potential PET-MAD and D3(BJ), 3 runs (147 to 157 atoms): 141 to 259 s each on 8 vCPUs (AMD EPYC, Intel Xeon).", "r²SCAN+rVV10 relaxation in our DFT code, with the learned potential PET-MAD choosing the steps, 12 runs (120 to 147 atoms): 39 to 712 s each on 16 vCPUs (AMD EPYC, Intel Xeon, Intel Xeon 6975P-C).", "r²SCAN+rVV10 single point in our DFT code, with a search for lower electronic states, 16 runs (120 to 147 atoms): 87 to 321 s each on 16 vCPUs (AMD EPYC, Intel Xeon).", "r²SCAN+rVV10 relaxation of a molecule in our DFT code, with the learned potential PET-MAD choosing the steps (37 atoms): 97 s on 16 vCPUs (AMD EPYC).", "r²SCAN+rVV10 single point of a molecule in our DFT code, with a search for lower electronic states (37 atoms): 53 s on 16 vCPUs (AMD EPYC).", "search for the step's paths with the learned potential PET-MAD and D3(BJ) (147 atoms): 4,537 s on 16 vCPUs (AMD EPYC).", "searches for saddles and their ends with a learned potential, and not DFT, 3 runs (147 atoms): 41 to 250 s each on one shared H100.", "turning groups about their bonds, with no energies: 3 s on 4 vCPUs (Intel Xeon).", "r²SCAN+rVV10 search for saddles and their ends in our DFT code, with the learned potential PET-MAD choosing the steps (147 atoms): 4,095 s on 16 vCPUs (Intel Xeon).", "r²SCAN+rVV10 relaxation of a molecule in our DFT code, with the learned potential PET-MAD choosing the steps, 2 runs (10 atoms): 29 to 115 s each on 8 vCPUs (AMD EPYC, Intel Xeon).", "r²SCAN+rVV10 single point of a molecule in our DFT code, with a search for lower electronic states, 2 runs (10 atoms): 22 to 205 s each on 8 vCPUs (AMD EPYC, Intel Xeon).", "rev-vdW-DF2 single point of a molecule in our DFT code, with a search for lower electronic states (10 atoms): 16 s on 8 vCPUs (AMD EPYC).", "RPBE single point of a molecule in our DFT code, with a search for lower electronic states (10 atoms): 7 s on 8 vCPUs (AMD EPYC).", "HSE06-D3(BJ) single point of a molecule in our DFT code, with a search for lower electronic states (10 atoms): 19 s on 8 vCPUs (AMD EPYC).", "ωB97M-V single point of a molecule in our DFT code, with a search for lower electronic states (10 atoms): 49 s on 8 vCPUs (AMD EPYC).", "rev-vdW-DF2 single point in our DFT code, with a search for lower electronic states (147 atoms): 55 s on 16 vCPUs (AMD EPYC).", "RPBE single point in our DFT code, with a search for lower electronic states (147 atoms): 78 s on 16 vCPUs (Intel Xeon).", "HSE06-D3(BJ) single point in our DFT code, with a search for lower electronic states (147 atoms): 1,132 s on 16 vCPUs (AMD EPYC 9755).", "ωB97M-V single point in our DFT code, with a search for lower electronic states (147 atoms): 3,736 s on 16 vCPUs (Intel Xeon).", "rev-vdW-DF2 single points on 3 structures in our DFT code, with a search for lower electronic states (147 atoms): 183 s on 16 vCPUs (AMD EPYC).", "RPBE single points on 3 structures in our DFT code, with a search for lower electronic states (147 atoms): 267 s on 16 vCPUs (Intel Xeon).", "HSE06-D3(BJ) single points on 3 structures in our DFT code, with a search for lower electronic states (147 atoms): 3,285 s on 16 vCPUs (Intel Xeon).", "ωB97M-V single points on 3 structures in our DFT code, with a search for lower electronic states (147 atoms): 8,349 s on 16 vCPUs (Intel Xeon).", "r²SCAN+rVV10 force constants by finite differences in our DFT code, 4 runs (137 to 147 atoms): 807 to 1,258 s each on 16 vCPUs (AMD EPYC, Intel Xeon).", "r²SCAN+rVV10 force constants by finite differences in our DFT code (10 atoms): 170 s on 8 vCPUs (AMD EPYC)."]}